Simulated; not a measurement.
{"formula": "Sr4Rh2Ga3", "space_group": "C2/m", "property": "electric field gradients and quadrupole couplings", "method": {"name": "r²SCAN", "program": "dft", "known_error": "In our tests on 74 crystals, 83 quadrupole couplings of various elements lay typically 10% from the measured ones, and within 25% four times in five, though small ones can be far off."}, "notes": ["The gradients are for atoms at rest. Vzz is the tensor's principal value of largest size. A coupling is the size of eQVzz/h, for the isotope's tabulated quadrupole moment Q (Stone, IAEA, INDC(NDS)-0833, 2021). A site's number counts its element's sites in the structure's order."], "caution": "Some of these results are doubtful; see the notes after them.", "values": {"sites": {"Sr1": {"Vzz_1e21_V_per_m2": -3.95, "asymmetry": 0.63, "isotope": "87Sr", "quadrupole_coupling_size_MHz": 29.1, "highest_NQR_line_MHz": 4.69}, "Sr2": {"Vzz_1e21_V_per_m2": -5.52, "asymmetry": 0.42, "isotope": "87Sr", "quadrupole_coupling_size_MHz": 40.7, "highest_NQR_line_MHz": 6.69}, "Rh": {"Vzz_1e21_V_per_m2": -7.7, "asymmetry": 0.66}, "Ga1": {"Vzz_1e21_V_per_m2": 10.8, "asymmetry": 0.73, "Vzz_axis": "at 83° to its shortest bond (to Rh)", "isotope": "69Ga", "quadrupole_coupling_size_MHz": 44.6, "highest_NQR_line_MHz": 24.2}, "Ga2": {"Vzz_1e21_V_per_m2": 6.65, "asymmetry": 0.53, "Vzz_axis": "at 82° to its shortest bond (to Rh)", "isotope": "69Ga", "quadrupole_coupling_size_MHz": 27.5, "highest_NQR_line_MHz": 14.4}}}, "structure": {"cell": {"a": 16.901, "b": 3.995, "c": 7.587, "beta": 109.89}, "sites": [["Sr", "4i", 0.2279, 0, 0.1904], ["Sr", "4i", 0.4247, 0, 0.6114], ["Rh", "4i", 0.4173, 0, 0.0517], ["Ga", "2a", 0, 0, 0], ["Ga", "4i", 0.0998, 0, 0.7582]], "relaxed_in": "r²SCAN", "starting_structure": "a calculated one from the Alexandria database"}, "ground_state": {"method": "r²SCAN", "program": "dft", "energy_above_hull_meV_per_atom": 67, "magnetic_order": "none"}, "notes_on_the_results": {"notes": ["By Löwdin's projections, Ga1's p orbital along the axis of Vzz holds 0.66 electrons, and the two across it 0.77 each on average; Ga2's p orbital along the axis of Vzz holds 0.70 electrons, and the two across it 0.77 each on average. These counts move charge from anions to cations, so they compare only between sites with like neighbours, and to about 0.03 electron. In our tests an imbalance of under 0.2 electron followed the gradient poorly.", "At Sr1, Sr2 and Rh, a coarser mesh of k-points may change the gradient by up to a quarter, or by 0.04 × 10²¹ V/m² where it is small."]}, "run_times": {"this_property": ["r²SCAN single point with electric field gradients, 2 runs (9 atoms): 23 s (864 k-points) and 42 s (1,800 k-points) on 16 vCPUs (AMD EPYC).", "r²SCAN single point (9 atoms, 432 k-points): 17 s on 16 vCPUs (AMD EPYC).", "Together these used 22 vCPU-minutes."]}}